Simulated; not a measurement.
{"formula": "ScNbRuRh", "space_group": "F-43m", "property": "orbital make-up of the electronic states", "method": {"name": "r²SCAN, with Löwdin's projections of the states", "program": "our DFT code", "known_error": "In our tests on 61 crystals, our DFT code and VASP agreed within 0.05 eV on a centre and 1 point on a share nine times in ten, but another choice of orbitals often changes a share by 10 to 60% of itself, and typically moves a centre by 0.1 eV, or by 0.3 for an early metal's d and 0.7 for a metal's p."}, "notes": ["Our DFT code projects the states on free atoms' orbitals, made orthogonal by Löwdin's method, and our own script averages over energy, so counts and shares are approximate.", "A shell's centre is the mean energy of the middle 80% of its filled states, over all its element's atoms, and its marks are the means around their 10% and 90% points. Its count includes its share of the bonds, so a formally empty shell has one too.", "Energies are from the Fermi level, and states are counted down to −12 eV, or −17 for Sc 3d and Nb 4d. A shell may have gaps between its marks, so its centre is a mean and needn't be a level. Weight in a distant band can pull a mark far out, and the centre too.", "Densities of states are of both spins, and are converged to about 5%, except beside narrow peaks and in dips. Those at the Fermi level are averaged over about 0.1 eV, so beside a steep edge they take in its tail.", "The rest of the states lies in shells that aren't named, such as most elements' outer s, or in no orbital, as between the atoms. Most metals' empty p shells aren't projected on, so their neighbours' counts and shares take in part of that weight.", "The d shell of Sc is wide enough to take in part of the neighbours' states, so its weight in the filled states and at the Fermi level can be too high."], "values": {"filled_shells": {"Sc 3d": {"electrons_per_atom": 1.8, "centre_eV": -3.06, "lower_mark_eV": -4.9, "upper_mark_eV": -1.0}, "Nb 4d": {"electrons_per_atom": 4.1, "centre_eV": -3.24, "lower_mark_eV": -4.9, "upper_mark_eV": -0.8}, "Ru 4d": {"electrons_per_atom": 7.4, "centre_eV": -3.02, "lower_mark_eV": -4.7, "upper_mark_eV": -1.7}, "Rh 4d": {"electrons_per_atom": 8.3, "centre_eV": -3.53, "lower_mark_eV": -4.8, "upper_mark_eV": -1.7}}, "states_at_the_fermi_level_per_eV_per_atom": 0.77, "mean_states_per_eV_per_atom_in_ranges_from_the_fermi_level": {"−1.5 to 0 eV": 0.39, "−0.3 to 0 eV": 0.68, "0 to 0.3 eV": 0.97, "0 to 1.5 eV": 1.33}, "shares_at_the_fermi_level_percent": {"Nb 4d": 34, "Rh 4d": 30, "Ru 4d": 19, "Sc 3d": 11, "the rest": 6}, "states_at_the_fermi_level_per_eV_per_atom_of_its_element": {"Sc 3d": 0.32, "Nb 4d": 1.06, "Ru 4d": 0.57, "Rh 4d": 0.93}}, "structure": {"cell": {"a": 6.358}, "sites": [["Sc", "4a", 0, 0, 0], ["Nb", "4b", 0.5, 0.5, 0.5], ["Ru", "4c", 0.25, 0.25, 0.25], ["Rh", "4d", 0.75, 0.75, 0.75]], "relaxed_in": "r²SCAN", "starting_structure": "a calculated one from the Alexandria database"}, "ground_state": {"method": "r²SCAN", "program": "our DFT code", "energy_above_hull_meV_per_atom": 104, "magnetic_order": "none"}, "notes_on_the_results": {"notes": ["Within 1.5 eV of the Fermi level the density of states, per eV and atom and averaged over about 0.1 eV, is highest (1.76) at +1.40 eV. Within 1.5 eV of the Fermi level it is lowest (0.15) at −0.55 eV."]}, "run_times": {"this_property": ["Our DFT code, r²SCAN single point with density of states (4 atoms, 10×10×10 k-mesh, 18×18×18 k-mesh for the density of states): 26 s on 4 vCPUs (Intel Xeon)."]}}